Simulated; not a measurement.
{"formula": "MgCrP2O7", "space_group": "C2", "property": "magnetocrystalline anisotropy and orbital moments", "method": {"name": "r²SCAN with spin–orbit coupling, in the projected form, by second variation", "program": "dft", "known_error": "Our tests hardly cover such a crystal, and so don't give its error. r²SCAN has no unique form for spins that can tilt. On 60 random magnets with small cells, in the DFT code but with older PAW data and coarser k-meshes, the spin–orbit part in its multicollinear form, which we trust less, differed from the projected form's by a median of 21%, and had the other sign for 6. In the projected form, second variation came within 10% of self-consistent runs for 56 of the 58 of those that had both."}, "notes": ["These values belong to the calculated collinear order, which may well not be the real one, and another order would have others.", "Spin–orbit coupling is added to the collinear state by second variation. In r²SCAN the spin moments within atomic spheres are Cr ±3.20 μB. This calculation leaves out the U, so its moments and gap differ from the ground state's. Without spin–orbit coupling, and on a rough k-mesh, the gap is about 1.7 eV.", "None of the insulators with first-row d³ or high-spin d⁵ ions that we set against measurement had a measured anisotropy over 0.3 meV per magnetic atom. Where the calculated one was larger, PBE and r²SCAN have differed by as much as a factor of two or three.", "The anisotropy is for 0 K, and includes the dipolar energy. We haven't tested the orbital moments against measurements.", "The remaining notes are on the crystal's structure and ground state.", "In our tests on oxides, the gap in r²SCAN with a U missed measured ones by 0.5 eV on average, and was about as often too wide as too narrow.", "r²SCAN+U can choose the wrong magnetic order, or give one to a crystal that really has none."], "caution": "Some of these results are doubtful; see the notes after them.", "structure": {"cell": {"a": 6.637, "b": 8.337, "c": 4.529, "beta": 105.02}, "sites": [["Mg", "2a", 0, 0, 0], ["Cr", "2a", 0, 0.3773, 0], ["P", "4c", 0.208, 0.677, 0.4098], ["O", "2b", 0, 0.6277, 0.5], ["O", "4c", 0.1268, 0.1865, 0.284], ["O", "4c", 0.1859, 0.8339, 0.2429], ["O", "4c", 0.2372, 0.5343, 0.2115]], "relaxed_in": "r²SCAN+U (U = 1 eV on Cr)", "starting_structure": "a calculated one from the Materials Project"}, "values": {"anisotropy_constant_MJ_per_m3": 0.58, "anisotropy_energy_meV_per_magnetic_atom": 0.44, "easy_axis": "[−0.65 0 1]", "direction_is_clear_of_the_known_error": null, "orbital_moments_μB": {"spins along [−0.65 0 1]": {"Cr": -0.036}, "spins along [0.70 0 1]": {"Cr": -0.011}}}, "ground_state": {"method": "r²SCAN+U", "program": "dft", "energy_above_hull_meV_per_atom": 25, "magnetic_order": "antiferromagnetic", "kind_of_order_is_decided_in_this_method": false}, "notes_on_the_results": {"notes": ["In the calculated order, spins are opposed in all of the Cr–Cr pairs at 4.53 Å and in all at 5.33 Å. The real crystal's pattern can be another.", "These values may be far off, even in sign, since it is an insulator whose Cr has 4 of one spin's d orbitals, and none of the other's, over 80% full.", "The easiest direction comes out as [−0.65 0 1]. Spins along [0.70 0 1] cost 0.44 meV per magnetic atom more, and along b, the hardest, 0.44. The barrier between the first two is K = 0.58 MJ/m³.", "In meV per magnetic atom, the energy along [0.70 0 1] less that along [−0.65 0 1] is made of +0.45 from spin–orbit coupling in second variation and −0.01 from the dipolar fields between the atoms (without a sample's shape). Half the change in each element's spin–orbit energy is Mg +0.00, Cr +0.46, P +0.00, O +0.00. That splits what two elements cause together equally between them, and would add up to the first part if second order were exact.", "Orbital moments are means over a site's atoms, projected on orthogonalised (Löwdin) atomic orbitals, in second variation, and positive where parallel to the atom's spin.", "The dipolar part is summed over the spin density of the run without spin–orbit coupling. It leaves out each atom's field on itself, taking an atom to be all the points that lie nearest to it. With touching spheres as the atoms, it would be +0.01 meV per magnetic atom, in place of −0.01.", "In its projected form, r²SCAN sees the spin density only along the direction that is being tested, so a tilt of the spins away from that direction has no exchange field.", "The finest k-mesh has 288 points, with a smearing of 0.05 eV. The directions are compared by their free energies at that smearing. The PAW data and the cutoff, of 594 eV, are the defaults of the DFT code.", "The remaining notes are on the crystal's structure and ground state.", "Another structure of this formula, one from the Materials Project in space group P-1, lies 14 meV per atom below the crystal.", "The magnetic order is undecided, since the lowest states are too close to rank with confidence."]}, "run_times": {"this_property": ["r²SCAN single point (22 atoms, 36 k-points, spin-polarised): 41 s on 4 vCPUs (Intel Xeon).", "NumPy and SciPy, dipolar sum over the spin density: 26 s on 4 vCPUs (Intel Xeon).", "r²SCAN single point with force-theorem magnetic anisotropy, continued from the converged state (22 atoms, 36 k-points, 288-point k-mesh for the non-self-consistent bands, spin-polarised): 11 min on 4 vCPUs (Intel Xeon).", "Together these used 50 vCPU-minutes."]}}